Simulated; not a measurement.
{"formula": "PdPt2Cu", "space_group": "P4/mmm", "property": "optical response and colour of a metal", "method": {"name": "r²SCAN", "program": "dft", "known_error": "In our tests on 21 metals, its reflectance near 633 nm missed the measured one by 4 percentage points in the median, but by 19 to 28 in copper, TiN and AuAl₂, and in an earlier test by 38 in VN."}, "notes": ["The spectrum is that of independent particles, without local fields or spin–orbit coupling. The free electrons' damping isn't calculated, but taken as 0.1 eV. The transitions between bands are smeared by 0.1 eV, and their lifetimes, which would smooth peaks and dips, are left out.", "A reflectance is a flat surface's at normal incidence, and the colour is that of its mirror reflection in daylight. They and ε are means over polarisations. The film is free-standing and has that mean ε, and the sunlight is AM1.5G. The sphere is far smaller than the wavelength, and a value for a range is a mean over photon energy.", "r²SCAN puts the filled d bands of Cu too high, so any transitions from them begin too low, in a true metal by some tenths of an eV. These are the figures of the magnetic order that is given, and can change much with that order. The plasma energy and colour can be far off if the moments are false.", "The lowest plasmon is taken as the first energy at which ε₁ rises through zero with an ε₂ under 2, or under 5 if that zero is sharp. The strongest peak of energy loss can lie far higher. Over 8 eV ε₁ often grazes zero, so the plasmon can be many eV wide, and another zero could have counted. Its energy hasn't been tested against measurement."], "caution": "The crystal's structure or ground state is in some doubt; see the notes after the results.", "structure": {"cell": {"a": 2.742, "c": 7.598}, "sites": [["Pd", "1a", 0, 0, 0], ["Pt", "2h", 0.5, 0.5, 0.2642], ["Cu", "1b", 0, 0, 0.5]], "relaxed_in": "r²SCAN", "starting_structure": "a calculated one, made by putting other elements into a structure from the Materials Project or the Crystallography Open Database and relaxing it with the learned potential PET-OMat"}, "values": {"unscreened_plasma_energy_of_free_electrons_eV": 6.89, "least_unscreened_plasma_energy_over_polarisations_eV": 6.11, "polarisation_of_plasmon_and_onset": "across c", "lowest_plasmon_eV": 21.58, "interband_onset_eV": null, "reflectance_percent": {"450 nm": 65, "550 nm": 70, "633 nm": 73, "650 nm": 74}, "permittivity_at_633_nm": {"ε1": -17, "ε2": 20}, "interband_ε2": {"0.5 eV": 91, "0.75 eV": 59, "1 eV": 43, "1.25 eV": 34, "1.5 eV": 29, "2 eV": 19, "3 eV": 11, "5 eV": 4.5}, "plasmonic_quality_−ε1/ε2_at_633_nm": 0.87, "colour_CIELAB": {"L*": 87, "a*": 0, "b*": 4, "C*": 4}, "sunlight_absorbed_by_an_opaque_piece_percent": 25, "daylight_through_a_10_nm_film_percent": 21, "width_of_hyperbolic_range_eV": 0.0, "absorption_of_a_small_sphere_in_water_um2_per_um3": {"400 to 700 nm": 15, "700 to 1350 nm": 2.8}, "mean_interband_ε2_from_800_to_2500_nm": 48}, "ground_state": {"method": "r²SCAN", "program": "dft", "energy_above_hull_meV_per_atom": 28, "magnetic_order": "ferromagnetic", "kind_of_order_is_decided_in_this_method": false}, "notes_on_the_results": {"notes": ["The free electrons' plasma energy is 6.89 eV (7.2 across c and 6.1 along c). The plasmon is given for light polarised across c, where the crystal conducts best. That polarisation's ε₁ first rises through zero at 5.82 eV, but with an ε₂ of 4.1 that is too damped to count as a plasmon. With such a loss a zero counts only if its width is under a fifth of its energy, and this one's width is 5.19 eV. The lowest zero that is sharp, or has little loss, is the plasmon at 21.58 eV.", "For light polarised across c, the ε₂ of the transitions between bands is already over 1 at 0.3 eV, the lowest energy that is looked at, so no onset is given. A clear window, in which it stays under 1 just above the plasmon, is looked for only where the plasmon lies under 5 eV.", "At 633 nm, depending on the polarisation, it reflects 75% across c and 69% along c, a contrast of 6 points.", "The absorption of a small sphere of it in water has no strong, clear peak between 0.5 and 5 eV, but rises to 108 μm² per μm³ by 5 eV. The sphere's plasmon needs ε₁ near −3.5 and a small ε₂.", "From 6.79 eV to 7.57 eV, ε₁ is negative for one polarisation and positive for another, and that is the widest of several such stretches. But to count as hyperbolic it has to be larger in size than ε₂ in both, and no such range is 0.05 eV wide. Within that stretch it comes nearest at 7.29 eV, where ε is −0.26 + 3.5i across c and 0.25 + 3.2i along c.", "The remaining notes are on the crystal's structure and ground state.", "Another structure of this formula, one built by analogy with a form of LiPdPt₂, in space group Imma, lies 28 meV per atom below the crystal.", "The magnetic order is undecided, since the lowest states are too close to rank with confidence. DFT often gives a metal weak moments that the real one lacks, so this one's may not be real.", "The moments vanish in a run with spin–orbit coupling, so the magnetic order that is given may exist only without it."]}, "run_times": {"this_property": ["r²SCAN single point with independent-particle optics (4 atoms, 3,468 k-points, 1,734-point k-mesh for the optics, 73 bands, k·p interpolation between the k-points, spin-polarised): 2.3 min on 4 vCPUs (AMD EPYC)."]}}